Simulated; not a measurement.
{"formula": "Cd4OS3", "space_group": "Pmn2_1", "property": "surface energy and band edges", "of": {"face": "(0 1 0)", "termination": "Cd2S2, with CdO at 1.04 Å beneath it as cut"}, "method": {"name": "r²SCAN on a slab, with HSE06 for the band edges that are marked so", "program": "dft", "known_error": "In our tests on ten faces, ionisation energies were on average 0.4 eV off in HSE06 and 0.8 in r²SCAN, and up to 1.1 and 1.7 too low (MgO), and seven faces' affinities 0.3 and 0.4 eV off on average, and up to 0.9 and 1.2; the surface energy is untested."}, "notes": ["The band edges are the crystal's own, and leave out the face's states in the gap.", "The cut breaks 7.7 Cd–S (2.54 Å) bonds per nm², for the two new faces together.", "The slab is bare and stoichiometric. A learned potential (PET-OMat) chose its cut and starting positions, from which r²SCAN relaxed it, with its middle held. A reconstruction may have been missed.", "The remaining notes are on the crystal's structure and ground state.", "The gap of an oxide of Zn, Cd, In or tetravalent Sn in r²SCAN is often half the real one."], "values": {"surface_energy_J_per_m2": 0.49, "ionisation_energy_eV": 6.41, "electron_affinity_eV": 5.27, "ionisation_energy_hse06_eV": 6.83, "electron_affinity_hse06_eV": 5.06, "gap_at_face_eV": 0.82, "filled_surface_states_above_valence_top_eV": 0.32, "tensile_surface_stress_averaged_over_directions_N_per_m": 0.2, "outer_atoms_move_out_from_slab_middle_A": {"Cd": -0.49, "S": 0.17}}, "structure": {"cell": {"a": 8.03, "b": 6.96, "c": 6.507}, "sites": [["Cd", "2a", 0, 0.1262, 0], ["Cd", "2a", 0, 0.8214, 0.4485], ["Cd", "4b", 0.2285, 0.6793, 0.0023], ["O", "2a", 0, 0.8263, 0.1096], ["S", "2a", 0, 0.1543, 0.6091], ["S", "4b", 0.2465, 0.3294, 0.1117]], "relaxed_in": "r²SCAN", "starting_structure": "a calculated one from the Alexandria database", "slab": {"atoms": 48, "thickness_A": 20.9, "surface_cell": {"a": 6.51, "b": 8.03, "gamma": 90.0}}}, "ground_state": {"method": "r²SCAN", "program": "dft", "energy_above_hull_meV_per_atom": 37, "magnetic_order": "none"}, "notes_on_the_results": {"notes": ["Another cut of this face gives 0.52 J/m²."]}, "run_times": {"this_property": ["The learned potential PET-OMat, first guess at the structure, which DFT may not use (16 atoms): 8 s on 4 vCPUs (Intel Xeon).", "The learned potential PET-OMat, screening and relaxations of candidate slabs, 3 runs (at most 128 atoms): from 35 s (1 face) to 8.2 min (13 faces) on 16 vCPUs, summing to 9.7 min.", "r²SCAN relaxation in a fixed cell, 2 runs (32 atoms, 6 k-points, cell with vacuum, 4 steps): 58 to 84 s each on 4 vCPUs (Intel Xeon 6975P-C).", "r²SCAN single point, 5 runs: from 11 s (16 atoms, 48 k-points) to 73 s (32 atoms, 8 k-points, cell with vacuum) on 4 vCPUs, summing to 3.0 min.", "r²SCAN relaxation in a fixed cell, 8 runs (cell with vacuum): from 15 s (32 atoms, 9 k-points, 4 steps) to 44 s (48 atoms, 9 k-points, 5 steps) on 16 vCPUs (AMD EPYC), summing to 3.4 min.", "r²SCAN single point, 7 runs (cell with vacuum): from 20 s (32 atoms, 12 k-points) to 32 s (48 atoms, 12 k-points) on 16 vCPUs (AMD EPYC), summing to 3.1 min.", "r²SCAN single point, 7 runs (32 atoms, cell with vacuum): from 14 s (4 k-points) to 33 s (12 k-points) on 4 vCPUs (AMD EPYC), summing to 2.5 min.", "r²SCAN single point with band energies, 5 runs (48 atoms, cell with vacuum): from 51 s (8 k-points, bands at 14 k-points) to 63 s (12 k-points, bands at 20 k-points) on 16 vCPUs (AMD EPYC), summing to 4.6 min.", "r²SCAN single point with band energies, 2 runs (16 atoms, bands at 1 k-point): 9 s (24 k-points) and 26 s (54 k-points) on 4 vCPUs (AMD EPYC).", "HSE06 single point, 6 runs: from 33 s (16 atoms, 54 k-points) to 62 s (32 atoms, 4 k-points, cell with vacuum) on 16 vCPUs (AMD EPYC), summing to 4.7 min.", "Together these used 7.4 vCPU-hours.", "These runs were for 5 cuts of its faces together."]}}